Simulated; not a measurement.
{"material": "amorphous Si₁₈Ge₁₃Se₄₇Te₂₂", "nominal_atomic_percent": {"Ge": 13.0, "Se": 47.0, "Si": 18.0, "Te": 22.0}, "how_its_cells_were_made": "A learned potential (a NEP) cooled 6 melts of about 100 atoms (starting temperature 1200 K) at 0.7 K/ps, under 0.3 GPa, and another, PET-MAD, annealed them. VASP, in r²SCAN+rVV10 without spin, then relaxed each glass's atoms and volume at 0 K. The melts were cooled under a load, which was chosen to bring six trial glasses near their measured densities. So fast a quench leaves more disorder than a real glass has, and the composition may really crystallise or unmix.", "cell": "Number 4 of 6. One cell's values scatter about the glass's.", "atoms_in_the_cell": {"Ge": 13, "Se": 47, "Si": 18, "Te": 22}, "structure": {"method": "A learned potential's quench, last relaxed in r²SCAN+rVV10 by our DFT code.", "cubic_cell_side_angstrom": 14.639, "positions_angstrom": {"Ge": [[8.59, 3.02, 6.47], [13.29, 13.68, 13.72], [4.29, 4.55, 6.17], [10.27, 9.6, 7.11], [11.4, 2.9, 3.61], [0.66, 10.51, 5.84], [2.54, 1.77, 4.79], [8.97, 5.31, 12.2], [7.98, 12.25, 6.71], [11.91, 9.26, 3.72], [9.58, 0.8, 6.75], [1.12, 3.69, 5.44], [3.02, 0.58, 2.67]], "Se": [[7.23, 3.73, 13.12], [8.24, 8.56, 7.93], [8.08, 12.25, 9.08], [13.68, 7.66, 8.35], [11.24, 7.36, 11.3], [1.24, 6.96, 13.75], [3.96, 12.54, 0.37], [5.14, 10.29, 9.26], [1.29, 8.38, 4.66], [10.49, 1.63, 14.07], [11.88, 9.83, 14.31], [7.25, 7.36, 4.45], [8.97, 10.23, 12.43], [0.38, 12.09, 13.47], [3.82, 4.81, 11.52], [12.6, 4.62, 13.81], [9.13, 12.87, 0.33], [0.67, 4.87, 3.46], [4.81, 6.15, 14.58], [4.14, 5.38, 3.89], [13.2, 2.22, 2.02], [1.67, 3.59, 14.22], [4.57, 8.2, 6.48], [13.83, 2.9, 6.58], [1.22, 10.2, 1.48], [6.41, 10.97, 5.56], [2.62, 8.08, 9.58], [1.62, 11.9, 9.18], [10.19, 11.73, 6.03], [14.06, 1.22, 13.16], [2.83, 14.26, 11.98], [9.43, 6.86, 14.26], [1.02, 14.12, 1.98], [11.36, 10.5, 9.08], [4.61, 2.18, 5.89], [4.45, 8.84, 2.61], [11.61, 12.95, 12.15], [12.48, 13.35, 1.26], [7.56, 14.42, 5.95], [1.4, 14.53, 5.71], [4.76, 14.04, 8.64], [3.14, 10.34, 12.36], [2.17, 4.96, 7.12], [2.82, 11.57, 4.7], [9.77, 0.66, 2.98], [11.58, 8.09, 5.83], [14.23, 9.3, 11.4]], "Si": [[6.79, 8.79, 6.17], [0.46, 7.59, 10.16], [2.95, 5.41, 13.55], [4.96, 7.44, 4.34], [12.5, 8.76, 9.98], [2.49, 9.77, 3.36], [10.52, 11.48, 13.52], [10.38, 8.51, 13.09], [3.02, 10.29, 10.09], [5.77, 5.36, 12.6], [5.9, 12.38, 9.72], [3.97, 12.44, 12.75], [0.15, 5.0, 13.21], [1.69, 12.3, 0.73], [10.6, 14.62, 1.02], [2.74, 13.85, 9.73], [12.62, 2.41, 14.51], [0.17, 0.93, 7.28]], "Te": [[9.51, 9.45, 2.72], [4.82, 13.6, 3.67], [9.39, 4.49, 2.55], [10.32, 4.89, 9.16], [12.61, 7.28, 2.14], [6.37, 12.81, 12.15], [6.57, 0.92, 2.36], [13.06, 13.87, 7.77], [12.92, 5.45, 4.13], [10.07, 5.11, 6.39], [5.93, 5.45, 7.98], [6.93, 2.96, 8.48], [13.26, 11.39, 4.17], [7.06, 6.96, 11.18], [7.37, 3.42, 4.04], [1.54, 1.4, 9.33], [9.32, 12.1, 3.01], [0.1, 5.11, 10.67], [9.68, 0.57, 9.35], [4.43, 1.95, 0.96], [11.63, 2.54, 9.51], [11.7, 14.6, 5.44]]}}, "density": {"method": "The volume that VASP's r²SCAN+rVV10 gave after the learned potential's quench.", "known_error": "It was about 4% under the measured density in 32 chalcogenide glasses and films.", "g_per_cm3": 4.22}, "thermal_conductivity": {"method": "Calculated by the harmonic theory of Allen and Feldman, in r²SCAN+rVV10 without spin, by our plane-wave PAW DFT code. That relaxed the cell's atoms again at its volume, to 0.003 eV/Å, and found its force constants by perturbation theory, at 300 eV and Γ. They were interpolated to 4×4×4 wavevectors. The long-ranged forces of the Born charges are left out in this cell, where the filled and empty levels at that k-point, which may be a defect's, lie within 0.5 eV, and the levels there are smeared by 0.05 eV. A mode's diffusivity sums its couplings to the others by the heat flux, and we gave that sum's delta function a Gaussian's standard deviation of 0.41 meV, which is four spacings of the lower half of the modes. The modes have Bose–Einstein statistics, and the structure is frozen at every temperature. Anharmonicity, the long free paths of sound waves, any electrons' heat and a film's interfaces are left out.", "known_error": "It usually reads low, and it failed its check on changes. For about 35 chalcogenide glasses and films at room temperature, it gave a median of about 0.75 of the measured value, and 0.6 to 1.15 for eight in ten. Most bulk selenides read about 0.7, as did Ge₂Sb₂Te₅, the best-measured film, while one laboratory's films and two Te-rich glasses mostly read high. It followed the changes among bulk Ge–Ga–Se glasses, but among like tellurides it did worse than assuming none. Other temperatures are unchecked, and many such glasses soften or crystallise below 600 K.", "at_300_k_w_per_m_k": 0.126, "along_x_y_and_z_at_300_k_w_per_m_k": [0.15, 0.13, 0.0968], "by_temperature_w_per_m_k": {"100 K": 0.114, "150 K": 0.12, "200 K": 0.123, "250 K": 0.125, "300 K": 0.126, "400 K": 0.127, "500 K": 0.127, "600 K": 0.127}}, "run_times": ["r²SCAN+rVV10 relaxation, perturbation theory and Allen–Feldman sums in our DFT code (100 atoms): 1,085 s on 16 vCPUs (AMD EPYC)."]}